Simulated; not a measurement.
{"formula": "ScTiCu", "space_group": "P4/nmm", "property": "optical response and colour of a metal", "method": {"name": "r²SCAN", "program": "dft", "known_error": "In our tests on 21 metals, its reflectance near 633 nm missed the measured one by 4 percentage points in the median, but by 19 to 28 in copper, TiN and AuAl₂, and in an earlier test by 38 in VN."}, "notes": ["The spectrum is that of independent particles, without local fields or spin–orbit coupling. The free electrons' damping isn't calculated, but taken as 0.1 eV. The transitions between bands are smeared by 0.1 eV, and their lifetimes, which would smooth peaks and dips, are left out.", "A reflectance is a flat surface's at normal incidence, and the colour is that of its mirror reflection in daylight. They and ε are means over polarisations. The film is free-standing and has that mean ε, and the sunlight is AM1.5G. The sphere is far smaller than the wavelength, and a value for a range is a mean over photon energy. The dip is the lowest clear local minimum from 390 to 750 nm, and its place is only rough.", "r²SCAN puts the filled d bands of Cu too high, so any transitions from them begin too low, in a true metal by some tenths of an eV. These are the figures of the magnetic order that is given, and can change much with that order. The plasma energy and colour can be far off if the moments are false.", "The lowest plasmon is taken as the first energy at which ε₁ rises through zero with an ε₂ under 2, or under 5 if that zero is sharp. The strongest peak of energy loss can lie far higher. Over 8 eV ε₁ often grazes zero, so the plasmon can be many eV wide, and another zero could have counted. Its energy hasn't been tested against measurement."], "caution": "The crystal's structure or ground state is in some doubt; see the notes after the results.", "structure": {"origin_choice": 2, "cell": {"a": 3.085, "c": 10.936}, "sites": [["Sc", "2c", 0.25, 0.25, 0.1191], ["Ti", "2c", 0.25, 0.25, 0.4205], ["Cu", "2c", 0.25, 0.25, 0.7143]], "relaxed_in": "r²SCAN", "starting_structure": "a calculated one from the Open Quantum Materials Database"}, "values": {"unscreened_plasma_energy_of_free_electrons_eV": 3.78, "least_unscreened_plasma_energy_over_polarisations_eV": 2.7, "polarisation_of_plasmon_and_onset": "across c", "lowest_plasmon_eV": 13.9, "interband_onset_eV": null, "reflectance_percent": {"450 nm": 47, "550 nm": 62, "633 nm": 59, "650 nm": 59}, "permittivity_at_633_nm": {"ε1": -4.7, "ε2": 21}, "dip_in_reflectance": {"wavelength_nm": 730, "reflectance_percent": 59}, "interband_ε2": {"0.5 eV": 32, "0.75 eV": 38, "1 eV": 45, "1.25 eV": 33, "1.5 eV": 21, "2 eV": 20, "3 eV": 9.1, "5 eV": 6.7}, "plasmonic_quality_−ε1/ε2_at_633_nm": 0.22, "colour_CIELAB": {"L*": 81, "a*": -2, "b*": 12, "C*": 13}, "sunlight_absorbed_by_an_opaque_piece_percent": 41, "daylight_through_a_10_nm_film_percent": 28, "width_of_hyperbolic_range_eV": 0.0, "absorption_of_a_small_sphere_in_water_um2_per_um3": {"400 to 700 nm": 21, "700 to 1350 nm": 5.1}, "mean_interband_ε2_from_800_to_2500_nm": 34}, "ground_state": {"method": "r²SCAN", "program": "dft", "energy_above_hull_meV_per_atom": 82, "magnetic_order": "ferromagnetic", "kind_of_order_is_decided_in_this_method": false}, "notes_on_the_results": {"notes": ["The free electrons' plasma energy is 3.78 eV (4.2 across c and 2.7 along c). The plasmon is given for light polarised across c, where the crystal conducts best. That polarisation's ε₁ first rises through zero at 0.74 eV, but with an ε₂ of 33 that is too damped to count as a plasmon. The lowest zero that is sharp, or has little loss, is the plasmon at 13.90 eV.", "Up to 8 eV, the mean ε₂ of the transitions between bands has local peaks of 47 at 0.9 eV and 5.2 at 7.8 eV. For light polarised across c, the ε₂ of the transitions between bands is already over 1 at 0.3 eV, the lowest energy that is looked at, so no onset is given. A clear window, in which it stays under 1 just above the plasmon, is looked for only where the plasmon lies under 5 eV.", "At 633 nm, depending on the polarisation, it reflects 61% across c and 56% along c, a contrast of 5 points.", "The absorption of a small sphere of it in water has no strong, clear peak between 0.5 and 5 eV, but rises to 74 μm² per μm³ by 5 eV. The sphere's plasmon needs ε₁ near −3.5 and a small ε₂.", "From 2.49 eV to 3.26 eV, ε₁ is negative for one polarisation and positive for another, and that is the widest of several such stretches. But to count as hyperbolic it has to be larger in size than ε₂ in both, and no such range is 0.05 eV wide. Within that stretch it comes nearest at 2.64 eV, where ε is −3.5 + 11i across c and 2.4 + 9.3i along c.", "The remaining notes are on the crystal's structure and ground state.", "The magnetic order is undecided, since the lowest states are too close to rank with confidence. DFT often gives a metal weak moments that the real one lacks, so this one's may not be real."]}, "run_times": {"this_property": ["r²SCAN single point with independent-particle optics (6 atoms, 864 k-points, 432-point k-mesh for the optics, 96 bands, k·p interpolation between the k-points, spin-polarised): 1.8 min on 4 vCPUs (AMD EPYC)."]}}